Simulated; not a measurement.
{"formula": "NH4CH2NS2", "space_group": "Pca2_1", "property": "orbital make-up of the electronic states", "method": {"name": "r²SCAN+rVV10, with Löwdin's projections of the states", "program": "our DFT code", "known_error": "In our tests on 61 crystals, our DFT code and VASP agreed within 0.05 eV on a centre and 1 point on a share nine times in ten, but another choice of orbitals often changes a share by 10 to 60% of itself, and typically moves a centre by 0.1 eV, or by 0.3 for an early metal's d and 0.7 for a metal's p."}, "notes": ["Our DFT code projects the states on free atoms' orbitals, made orthogonal by Löwdin's method, and our own script averages over energy, so counts and shares are approximate.", "A shell's centre is the mean energy of the middle 80% of its filled states, over all its element's atoms, and its marks are the means around their 10% and 90% points. Its count includes its share of the bonds, so a formally empty shell has one too.", "What a shell has below the lowest energy that is counted, as in the 2s bands of N, O and F, is left out, so its count can be short.", "Energies are from the valence-band top, and states are counted down to −12 eV. A shell may have gaps between its marks, so its centre is a mean and needn't be a level. Weight in a distant band can pull a mark far out, and the centre too.", "The shares of the highest filled and the lowest empty state are means over any states that are degenerate with them. Those within 0.3 eV can differ, since a flatter band nearby can outweigh that state.", "The rest of the states lies in shells that aren't named, such as most elements' outer s, or in no orbital, as between the atoms.", "The remaining notes are on the crystal's structure and ground state.", "In a crystal of molecules, the gap in r²SCAN+rVV10 was typically 35 to 45% narrower than by G₀W₀ in our tests."], "values": {"filled_shells": {"C 2p": {"electrons_per_atom": 2.0, "centre_eV": -5.26, "lower_mark_eV": -9.3, "upper_mark_eV": -3.7}, "H 1s": {"electrons_per_atom": 0.5, "centre_eV": -8.4, "lower_mark_eV": -9.5, "upper_mark_eV": -5.5}, "N 2p": {"electrons_per_atom": 4.0, "centre_eV": -7.56, "lower_mark_eV": -9.4, "upper_mark_eV": -2.2}, "S 3p": {"electrons_per_atom": 4.5, "centre_eV": -1.67, "lower_mark_eV": -5.3, "upper_mark_eV": -0.3}}, "shares_within_0.3_eV_of_the_valence_band_top_percent": {"S 3p": 92, "N 2p": 4, "H 1s": 2, "the rest": 2}, "shares_within_0.3_eV_of_the_conduction_band_bottom_percent": {"C 2p": 45, "S 3p": 25, "N 2p": 16, "H 1s": 3, "the rest": 12}, "shares_of_the_highest_filled_state_percent": {"S 3p": 94, "N 2p": 3, "H 1s": 2, "the rest": 1}, "shares_of_the_lowest_empty_state_percent": {"C 2p": 46, "S 3p": 26, "N 2p": 15, "H 1s": 2, "the rest": 12}}, "structure": {"cell": {"a": 8.109, "b": 5.518, "c": 10.568}, "sites": [["C", "4a", 0.0868, 0.1336, 0], ["H", "4a", 0.1527, 0.5225, 0.3849], ["H", "4a", 0.1634, 0.5153, 0.2253], ["H", "4a", 0.1883, 0.38, 0.8121], ["H", "4a", 0.2063, 0.0583, 0.1661], ["H", "4a", 0.2011, 0.6863, 0.8122], ["H", "4a", 0.2443, 0.8557, 0.0445], ["N", "4a", 0.1858, 0.0071, 0.0754], ["N", "4a", 0.232, 0.5261, 0.3076], ["S", "4a", 0.0032, 0.3998, 0.0554], ["S", "4a", 0.0493, 0.0307, 0.8494]], "relaxed_in": "r²SCAN+rVV10", "starting_structure": "a calculated one from the Materials Project"}, "ground_state": {"method": "r²SCAN+rVV10", "program": "our DFT code", "energy_above_hull_meV_per_atom": 28, "magnetic_order": "none"}, "run_times": {"this_property": ["Our DFT code, r²SCAN+rVV10 single point with density of states (44 atoms, 45 k-points, 420-point k-mesh for the density of states): 2.0 min on 16 vCPUs (Intel Xeon)."]}}